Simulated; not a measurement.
{"formula": "Be4Te3Se", "space_group": "P-4m2", "property": "point defect", "of": {"defect": "interstitial H"}, "method": {"name": "r²SCAN supercell at one k-point, searched from several starting structures in PBEsol, corrected for its size, and set against HSE06's band edges", "program": "VASP 6.6.1, with our DFT code for the band edges and the permittivity, and pydefect 0.10.1 for the correction", "known_error": "Hydrogen's levels were 0.07 eV from measured ones on average in eight semiconductors; formation energies were 0.5 eV off for Schottky and Frenkel pairs, nearly all in halides, and a like calculation of neutral oxygen vacancies was 0.8 eV off."}, "notes": ["Charges from +1 to −1 were calculated, in a supercell of 64 atoms whose images lie 11.1 Å apart. There, at one mean-value k-point, away from Γ, VASP relaxed eleven defect structures with PBEsol, and then, with r²SCAN, the best at each charge that the defect held. A relaxation stops, often at its first step in the second functional, once it is predicted to gain under 4 meV more in the first or 8 meV in the second, and that gain is counted. One that runs out of steps may have up to 50 meV left. The size correction (after Kumagai and Oba) uses a static permittivity of 8.1 to 8.2 by axis.", "H₂ is taken as no richer than at 1000 K and 1 bar, and all else is at 0 K.", "Only its likeliest places were calculated, so a lower one may have been missed. Only the nearest neighbours are listed, so longer bonds may be left out. HSE06 often makes so wide a gap too narrow, by a few tenths of an eV or, in the widest, by over 2 eV, so levels may lie further from one edge or both than is given, and one just inside the true gap may be missed. The edges' error also passes into the formation energies of charged states, and of those with a shallow or localised carrier.", "The remaining notes are on the crystal's structure and ground state.", "The gap in r²SCAN is typically 20 to 30% too narrow, by our tests.", "With spin–orbit coupling a gap in r²SCAN is usually too narrow, so it needn't be nearer the real one than the gap without."], "values": {"host_band_gap_eV": 2.63, "stable_charges": [1, -1], "transition_levels": [{"charges": "+1/-1", "above_valence_band_eV": 0.94, "below_conduction_band_eV": 1.69}], "formation_energy_with_fermi_level_at_valence_band_top_eV": {"+1": 1.33, "0": 2.61, "-1": 3.21}, "formation_energy_with_fermi_level_in_mid_gap_eV": 1.9, "growth_for_these_energies": {"favours_the_defect": "most", "chemical_potentials_from_elements_at_0_K_eV": {"H": -0.71}, "in_equilibrium_with": ["H₂ gas at 1000 K and 1 bar"]}, "capture_of_a_carrier": {"charge_before": 1, "captures": "electron", "zero_phonon_line_eV": 1.34, "relaxation_energy_eV": 0.86, "mean_phonon_energy_meV": 85, "huang_rhys_factor": 10.1, "classical_barrier_to_nonradiative_capture_eV": 0.07, "emission_peak_if_radiative_eV": null, "emission_width_at_300_K_eV": null}}, "structure": {"cell": {"a": 3.92, "c": 11.049}, "sites": [["Be", "2g", 0, 0.5, 0.13], ["Be", "2g", 0, 0.5, 0.6103], ["Te", "1a", 0, 0, 0], ["Te", "2f", 0.5, 0.5, 0.2595], ["Se", "1d", 0, 0, 0.5]], "relaxed_in": "r²SCAN", "starting_structure": "a calculated one, made by putting other elements into a structure from the Materials Project or the Crystallography Open Database and relaxing it with the learned potential PET-OMat"}, "ground_state": {"method": "r²SCAN", "program": "our DFT code", "energy_above_hull_meV_per_atom": 28, "magnetic_order": "none"}, "notes_on_the_results": {"notes": ["Aligned by the mean electrostatic potential, HSE06's valence-band top lies 0.30 eV below r²SCAN's, and its conduction-band bottom 0.03 eV above r²SCAN's, whose gap is 2.30 eV with the supercell's settings. These values leave out spin–orbit coupling, which narrows the ground state's gap by 0.28 eV. Unless it is said below, a deep level stays put while those edges move, so its depth changes by that edge's shift.", "The level (+1/−1) takes more than one electron at once (negative U), and there the charge 0 lies 0.34 eV higher.", "At a charge of +1, it has 1 Se at 1.50 Å, and one Be atom has moved 0.7 Å away from it. At a charge of −1, it has 2 Be at 1.46 Å.", "At a charge of +1 the defect can capture an electron from the conduction-band bottom, which frees 1.34 eV. The atoms then move, by 1.8 amu^½ Å in mass-weighted distance, and give 0.86 eV to phonons, so the emission peaks at 0.49 eV. Of that relaxation, 0.05 eV is the correction for the cell's size, mostly for the ions' polarisation beyond it. The motion and its forces are only those within the cell. By the forces that set off that motion, the phonons' mean energy is 85 meV, and so the Huang–Rhys factor is 10. That makes the band 0.63 eV wide at half its height in the cold, and 0.66 eV at 300 K. The two states' parabolas cross 0.07 eV up, which is the classical barrier to capture without light. Any error in HSE06's gap passes into these energies. This capture is at the level (+1/0), 1.28 eV above the valence-band top and 1.34 eV below the conduction-band bottom. That isn't among the levels above, since the state at a charge of 0 misses being stable by 0.34 eV where it comes nearest. In that state, with one unpaired electron and 83% of the atoms' spin on one Se, one Be and one H, it has 1 Be at 1.44 Å. Stiff modes rule the phonons' mean energy, so the Huang–Rhys factor is a lower bound. By these energies so much of what the capture frees goes to phonons that it would hardly give light, so its peak and width are only for information. In our tests in GaN, this method's emission peaks were 0.15 to 0.9 eV too low."]}, "run_times": {"this_property": ["Our DFT code, r²SCAN single point (8 atoms, 50 k-points): 6 s on 4 vCPUs (AMD EPYC).", "Our DFT code, HSE06 single point with band energies (8 atoms, 50 k-points, bands at 3 k-points): 40 s on 16 vCPUs (AMD EPYC).", "Our DFT code, r²SCAN single point with band energies (8 atoms, 128 k-points, bands at 4 k-points): 10 s on 4 vCPUs (AMD EPYC).", "Our DFT code, r²SCAN DFPT Γ-point phonons, permittivity and Born charges with their ground state (8 atoms, 100 k-points, further k-points of its own for the field's response): 30 s on 16 vCPUs (AMD EPYC).", "pydefect, finite-size charge corrections, 12 runs: 3 s each on 4 vCPUs (AMD EPYC), summing to 36 s.", "Its runs, timed or not, include those on the perfect crystal, and any on an element, but not those behind its hull of competing phases."]}}